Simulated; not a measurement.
{"formula": "K2SnF6", "space_group": "P4_2/mnm", "property": "Mössbauer parameters", "of": {"nucleus": "119Sn"}, "method": {"name": "r²SCAN", "program": "dft", "known_error": "In our tests its isomer shifts missed 27 measured ones by 0.12 mm/s on average, and its splittings were typically a quarter off, and too large for tin(II)."}, "notes": ["The parameters are for atoms at rest. Velocities are for the γ ray of 23.87 keV. The splitting has the sign of eQVzz, for the excited level's tabulated quadrupole moment Q of −132 mb (Stone, IAEA, INDC(NDS)-0833, 2021).", "The isomer shift is against CaSnO₃ or SnO₂, from the density at the nucleus by a straight line that is fitted to the measured shifts of 27 sites. How well it ranks similar crystals hasn't been tested.", "Spin–orbit coupling is left out, which can move the gradients at and beside Sn. In our tests it moved some heavy elements' by next to nothing, and Bi's in Bi₂Se₃ by over half.", "The remaining notes are on the crystal's structure and ground state.", "The gap of a halide in r²SCAN is typically 25 to 35% too narrow, by our tests."], "structure": {"cell": {"a": 5.526, "c": 11.208}, "sites": [["K", "4e", 0, 0, 0.3371], ["Sn", "2a", 0, 0, 0], ["F", "4f", 0.2529, 0.2529, 0], ["F", "8j", 0.3268, 0.3268, 0.3713]], "relaxed_in": "r²SCAN", "starting_structure": "a guess, made by putting other elements into another crystal's structure, and relaxing or resizing it with learned potentials"}, "values": {"sites": {"Sn": {"isomer_shift_mm_per_s": -0.28, "quadrupole_splitting_mm_per_s": -0.22, "Vzz_1e21_V_per_m2": 2.57, "asymmetry": 0.56, "Vzz_axis": "at right angles to c"}}}, "ground_state": {"method": "r²SCAN", "program": "dft", "energy_above_hull_meV_per_atom": 17, "magnetic_order": "none"}, "notes_on_the_results": {"notes": ["By Löwdin's projections, Sn's valence shell holds 0.71 s and 1.21 p electrons, of which the p orbital along the axis of Vzz holds 0.39 electrons, and the two across it 0.41 each on average. These counts move charge from anions to cations, so they compare only between sites with like neighbours, and to about 0.03 electron. In our tests an imbalance of under 0.2 electron followed the gradient poorly. In a few test crystals an s electron was worth about +3.6 mm/s of shift, and a p electron −0.4.", "The remaining notes are on the crystal's structure and ground state.", "The crystal lies 17 meV per atom above another structure of this formula, one from the Materials Project in space group P-3m1."]}, "run_times": {"this_property": ["r²SCAN single point with electric field gradients (18 atoms, 128 k-points): 38 s on 4 vCPUs (Intel Xeon).", "r²SCAN single point (18 atoms, 128 k-points): 43 s on 4 vCPUs (Intel Xeon).", "Together these used 5.4 vCPU-minutes."]}}